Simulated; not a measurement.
{"film": "amorphous In₂O₃", "defect": "an oxygen vacancy", "method": "Plane-wave PAW DFT in VASP 6.6.1, with the potentials In_d, Ga_d_GW, Zn, O and H, at 450 eV, in a periodic amorphous cell of about 72 metal atoms, made self-consistent at the one k-point (¼, ¼, ¼). Each run begins with a rough one in PBEsol, which in a charged cell gives a BRMIX warning, as it starts from neutral atoms. Every run is a single point at a structure that r²SCAN relaxed in our DFT code, in a cell that a learned potential had quenched. A defect's structure is a minimum from a search about one site. It needn't be the lowest there, nor its charge the stable one. The cell has one defect for about 100 O, and a uniform background cancels any charge. Its O are matched to the perfect film's by the least movement, which also names any vacant site, and a distance from the defect is from the nearest of that site and its H. r²SCAN and LAK are meta-GGAs, and HSE06 is a screened hybrid. A quadrupole coupling, as NMR sees it, is C_Q = eQV_zz/h, where V_zz is the largest principal value in size of the electric field gradient at the nucleus, with the atoms at rest and no spin. η is that tensor's asymmetry, from 0 to 1, and near 1 the sign of C_Q means little. Q is 2.85783 for ²H, −25.58 for ¹⁷O, 772 for ¹¹⁵In, 107 for ⁷¹Ga and 122 for ⁶⁷Zn, in mb (Pyykkö, Mol. Phys. 116, 1328, 2018), the last good to 8%. The cores are frozen, so their polarisation is left out. The atoms described are any H, any hydroxyl's O, the nearest metal to any H on metal and, where electrons are trapped, the nearby metal or pair of metals whose spheres gain most s electrons in r²SCAN. Beside an H, those must also match the metals that hold the electrons in our DFT code. If that leaves no O or no metal, the most changed one is added, which is that within 4 Å whose 1s level the defect moves most, up or down. In, Ga and Zn count as bonded to O within 2.65, 2.35 and 2.5 Å, and to H within 2.45, 2.2 and 2.25, and H to O within 1.3.", "film's_making": "The film is modelled by 7 cubic, periodic and stoichiometric cells of 180 atoms, with no surface and no hydrogen of their own. A learned potential cooled each from a melt, at 30 K/ps from 1,900 to 700 K, at no pressure. Most compositions were cooled more slowly, but those like this one then tend to crystallise. 5 more of this film's cells were dropped for beginning to crystallise. r²SCAN relaxed the cells to zero pressure, though a cube keeps a shear stress of about 1 GPa, and aged them: it put a vacancy (neutral, and +2) or a proton at each O, or a hydride beside each metal atom, relaxed, undid that and relaxed again, and kept any form that was over 0.04 eV lower with no O–O or metal–metal bond. A wider search can still find lower ones. A sputtered or ALD film isn't made so, and its structure may differ.", "known_errors": "Against PySCF's r²SCAN with all electrons in 11 small molecules, the gradients at In, Ga and Zn were on average 10 to 12% too small with the usual potentials, and 2 to 4% with semicore ones, which free the next s and p shells. With either they were about 4% too small at O, and 3% too large at H. In four cells of amorphous InGaZnO₄, semicore potentials raised In's by 10%, Ga's by 9% and Zn's by 4%. No value here is corrected for that. In five defects' cells with the usual potentials, a cutoff of 600 eV or four k-points moved an element's in r²SCAN by under 1% on average. No larger cell was tried, and no second code has repeated a film.", "lab_check": "Against seven measured couplings of Zn, Ga and O in crystalline oxides and hydroxides, r²SCAN's median miss was 20%, which misses our bar of 15%, LAK's 20% and HSE06's 18%. r²SCAN's were 20 to 26% too small at three Ga, 43% at the one Zn, and up to 17% too large at three O. With semicore potentials, which we tried afterwards, its median miss was 18%. We found none at In or H, or in a film.", "series": "Quadrupole couplings: oxygen vacancies in amorphous In₂O₃", "cell": {"name": "cell 7, site 91", "atoms_with_no_defect": "In72 O108", "side_Å": 13.59, "film's_density_g/cm³": 6.77}, "charge": "+2", "metals_about_the_vacant_site_in_the_perfect_film": "In4", "atoms_within_4_Å_of_the_defect_or_described_below,_by_their_numbers_in_this_cell,_xyz_in_Å": "the vacant site: 0.00 0.00 0.00; In 9: 0.65 1.25 -1.60; In 37: 0.94 -0.37 1.88; O 103: -0.06 -0.71 -2.18; O 111: -1.03 0.54 2.09; O 154: 0.68 -2.20 0.92; In 6: -0.53 -2.40 -0.73; O 162: -2.39 -1.30 -0.71; In 10: -2.82 0.04 1.08; O 101: 0.73 2.93 -0.42; O 89: -1.44 1.77 -2.06; O 104: 1.35 1.68 2.46; O 77: 2.80 0.94 -1.78; In 49: -2.16 -0.14 -2.70; O 177: 3.04 -0.91 1.77; O 82: -2.54 -1.70 2.18; O 107: 2.55 -2.59 -1.31; In 52: 2.14 3.16 1.04", "nuclei": [{"nucleus": "¹⁷O of atom 107", "is": "the most changed O within 4 Å", "neighbours_(and_how_many_O_each_metal_has)": "In at 2.06 Å (5 O), In at 2.12 Å (6 O), In at 2.15 Å (6 O)", "from_the_defect_Å": 3.86, "in_the_perfect_film": "In at 2.10 Å (5 O), In at 2.26 Å (6 O), In at 2.27 Å (6 O), In at 2.35 Å (6 O)", "moved_from_there_Å": 0.46, "in_the_perfect_film_in_r²SCAN": {"C_Q_MHz": 2.14, "η": 0.74}, "C_Q_MHz": {"r²SCAN": 4.82, "LAK": 4.35, "HSE06": 5.15}, "η": {"r²SCAN": 0.56, "LAK": 0.59, "HSE06": 0.56}}, {"nucleus": "¹¹⁵In of atom 9", "is": "the most changed metal within 4 Å", "neighbours": "O at 2.05, 2.12, 2.16, 2.18 and 2.20 Å; nearest metal In at 3.17 Å", "from_the_defect_Å": 2.13, "in_the_perfect_film": "O at 2.09, 2.12, 2.16, 2.19, 2.19 and 2.46 Å; nearest metal In at 3.21 Å", "moved_from_there_Å": 0.04, "in_the_perfect_film_in_r²SCAN": {"C_Q_MHz": -100, "η": 0.08}, "C_Q_MHz": {"r²SCAN": 205, "LAK": 203, "HSE06": 221}, "η": {"r²SCAN": 0.83, "LAK": 0.84, "HSE06": 0.82}}], "other_atoms_within_4_Å": {"columns": "the atom (and its neighbours), its distance from the defect in Å, C_Q in MHz in the perfect film in r²SCAN, the same here in r²SCAN, LAK and HSE06, and η here in r²SCAN", "rows": ["In 37 (5 O, was 6 O) 2.14 124 204 201 224 0.70", "O 103 (In4) 2.30 -2.15 2.98 2.87 3.07 0.30", "O 111 (In3, was In4) 2.39 3.07 4.41 4.09 4.67 0.13", "O 154 (In4) 2.48 1.69 3.86 3.61 4.06 0.22", "In 6 (5 O, was 6 O) 2.57 192 143 141 150 0.84", "O 162 (In4) 2.81 2.02 2.20 2.11 2.25 0.60", "In 10 (5 O) 3.02 -206 -371 -367 -393 0.41", "O 101 (In3) 3.05 5.55 5.91 5.40 6.27 0.34", "O 89 (In4) 3.07 2.25 1.91 1.75 1.99 0.38", "O 104 (In4) 3.27 2.98 2.37 2.19 2.55 0.76", "O 77 (In3) 3.45 5.07 5.33 5.08 5.53 0.25", "In 49 (6 O) 3.46 260 331 327 345 0.25", "O 177 (In4) 3.64 5.37 5.06 4.65 5.39 0.36", "O 82 (In3) 3.75 5.24 5.20 4.78 5.48 0.36", "In 52 (5 O) 3.96 109 -131 -129 -139 0.28"]}, "run_times": ["r²SCAN ground state, with core levels and field gradients, in VASP, 2 runs (179 to 180 atoms): 506 to 587 s each on 16 vCPUs (AMD EPYC, Intel Xeon).", "LAK ground state, with core levels and field gradients, in VASP (179 atoms): 623 s on 16 vCPUs (AMD EPYC).", "HSE06 ground state, with core levels and field gradients, in VASP (179 atoms): 2,777 s on 16 vCPUs (Intel Xeon)."]}